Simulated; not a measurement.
{"formula": "Sc8RuZn2", "space_group": "C2/m", "property": "electric field gradients and quadrupole couplings", "method": {"name": "r²SCAN", "program": "dft", "known_error": "In our tests on 74 crystals, none a known magnet or with a U, 83 quadrupole couplings lay typically 10% from the measured ones, but small ones can be far off, and in four salts with nearly degenerate d orbitals Fe's Mössbauer splittings were mostly 1.6 to 3 times too large."}, "notes": ["The gradients are for atoms at rest. Vzz is the tensor's principal value of largest size. A coupling is the size of eQVzz/h, for the isotope's tabulated quadrupole moment Q (Stone, IAEA, INDC(NDS)-0833, 2021). A site's number counts its element's sites in the structure's order.", "The gradients are those of the magnetic state, whose order, uneven filling of the orbitals or slight distortion can give a site a gradient or an asymmetry that the structure's symmetry forbids. Where it makes a site's atoms differ, the largest is given. An NQR line leaves out the hyperfine field of that order, which would split it."], "caution": "Some of these results are doubtful; see the notes after them.", "structure": {"cell": {"a": 16.03, "b": 4.826, "c": 6.315, "beta": 109.76}, "sites": [["Sc", "4i", 0.0918, 0, 0.438], ["Sc", "4i", 0.161, 0, 0.9651], ["Sc", "4i", 0.3057, 0, 0.7034], ["Sc", "4i", 0.4765, 0, 0.213], ["Ru", "2a", 0, 0, 0], ["Zn", "4i", 0.3194, 0, 0.2944]], "relaxed_in": "r²SCAN", "starting_structure": "a calculated one from the Alexandria database"}, "values": {"sites": {"Sc1": {"Vzz_1e21_V_per_m2": -1.67, "asymmetry": 0.46, "Vzz_axis": "at 13° to its shortest bond (to Ru)", "isotope": "45Sc", "quadrupole_coupling_size_MHz": 8.88, "highest_NQR_line_MHz": 1.86}, "Sc2": {"Vzz_1e21_V_per_m2": -3.02, "asymmetry": 0.3, "Vzz_axis": "towards a neighbouring Ru", "isotope": "45Sc", "quadrupole_coupling_size_MHz": 16.1, "highest_NQR_line_MHz": 3.41}, "Sc3": {"Vzz_1e21_V_per_m2": -0.8, "asymmetry": 0.5, "Vzz_axis": "along a", "isotope": "45Sc", "quadrupole_coupling_size_MHz": 4.26, "highest_NQR_line_MHz": 0.889}, "Sc4": {"Vzz_1e21_V_per_m2": -2.06, "asymmetry": 1.0, "isotope": "45Sc", "quadrupole_coupling_size_MHz": 10.9, "highest_NQR_line_MHz": 2.09}, "Ru": {"Vzz_1e21_V_per_m2": -8.13, "asymmetry": 0.44, "isotope": "101Ru", "quadrupole_coupling_size_MHz": 90.4, "highest_NQR_line_MHz": 26.2}, "Zn": {"Vzz_1e21_V_per_m2": -3.94, "asymmetry": 0.41, "isotope": "67Zn", "quadrupole_coupling_size_MHz": 11.6, "highest_NQR_line_MHz": 3.38}}}, "ground_state": {"method": "r²SCAN", "program": "dft", "energy_above_hull_meV_per_atom": 15, "magnetic_order": "ferromagnetic", "kind_of_order_is_decided_in_this_method": false}, "notes_on_the_results": {"notes": ["At Ru and Zn, a coarser mesh of k-points may change the gradient by up to a quarter, or by 0.04 × 10²¹ V/m² where it is small.", "Where the asymmetry is near 1, Vzz's sign and axis say little.", "The remaining notes are on the crystal's structure and ground state.", "The magnetic order is undecided, since the lowest states are too close to rank with confidence. DFT often gives a metal weak moments that the real one lacks, so this one's may not be real."]}, "run_times": {"this_property": ["r²SCAN single point with electric field gradients, 2 runs (11 atoms, spin-polarised): 48 s (400 k-points) and 2.1 min (960 k-points) on 16 vCPUs (AMD EPYC)."]}}